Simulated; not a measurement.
{"formula": "Ca3Mn5Cl16", "space_group": "Cm", "property": "Bader charges", "method": {"name": "r²SCAN+U+rVV10 (U = 1.7 eV on Mn), with Bader's analysis of the density", "program": "our DFT code", "known_error": "In our tests on over 100 crystals, our DFT code's and VASP's mean charges of an element differed by 0.01 e in the median, and by about 0.3 e at most, in perchlorates, where our DFT code's match a calculation with all the electrons."}, "notes": ["A Bader charge is not an oxidation state: in a salt it's usually smaller, and in an alloy it also counts how the atoms share the space.", "Our own script averages the atoms' charges, and gives any maximum of the density on a bond between two like atoms of a non-metal or metalloid to those atoms.", "The remaining notes are on the crystal's structure and ground state.", "In our tests on five chlorides and bromides, the gap in r²SCAN with a U was up to 1.5 eV too narrow.", "r²SCAN+U+rVV10 can choose the wrong magnetic order, or give one to a crystal that really has none."], "structure": {"cell": {"a": 13.286, "b": 7.657, "c": 11.695, "beta": 91.01}, "sites": [["Ca", "2a", 0, 0, 0], ["Ca", "4b", 0.0837, 0.2514, 0.4994], ["Mn", "2a", 0.337, 0, 0.5021], ["Mn", "2a", 0.4986, 0, 0.7699], ["Mn", "2a", 0.8299, 0, 0.2636], ["Mn", "4b", 0.2524, 0.2525, 0.9993], ["Cl", "2a", 0.1789, 0, 0.1142], ["Cl", "2a", 0.1793, 0, 0.6199], ["Cl", "2a", 0.3357, 0, 0.8866], ["Cl", "2a", 0.4887, 0, 0.3748], ["Cl", "2a", 0.6544, 0, 0.6407], ["Cl", "2a", 0.6801, 0, 0.127], ["Cl", "2a", 0.8237, 0, 0.8793], ["Cl", "2a", 0.9967, 0, 0.3704], ["Cl", "4b", 0.0889, 0.258, 0.8805], ["Cl", "4b", 0.258, 0.2506, 0.3819], ["Cl", "4b", 0.4038, 0.2643, 0.1323], ["Cl", "4b", 0.4189, 0.2263, 0.6356]], "relaxed_in": "r²SCAN+U+rVV10 (U = 1.7 eV on Mn)", "starting_structure": "a calculated one from the Alexandria database"}, "values": {"mean_charges_e": {"Ca": 1.58, "Mn": 1.46, "Cl": -0.75}, "mean_basin_volumes_Å3": {"Ca": 12.8, "Mn": 11.5, "Cl": 30.9}}, "ground_state": {"method": "r²SCAN+U+rVV10", "program": "our DFT code", "energy_above_hull_meV_per_atom": 29, "magnetic_order": "ferrimagnetic"}, "run_times": {"this_property": ["Our DFT code, r²SCAN+U+rVV10 single point with Bader charges (24 atoms, 96 k-points, spin-polarised): 4.3 min on 16 vCPUs (Intel Xeon)."]}}